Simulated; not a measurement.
{"formula": "ZnNiP2O7", "space_group": "P2_1/c", "property": "refractive index and optical absorption", "method": {"name": "r²SCAN+U by independent particles, moved to HSE06's gap, without excitons, local fields, phonons or spin–orbit coupling", "program": "dft", "known_error": "We have no test on magnets, and in our tests on 54 other crystals with direct gaps over 1.2 eV, it missed the refractive index measured below the gap by 3% on average."}, "notes": ["In a magnet one shift for all transitions is crude, and those within an ion's own shell, which colour many such crystals, are missing.", "The onsets share the error of HSE06's gap. In our tests on 44 magnetic insulators of 3d metals, HSE06 missed the measured gap, mostly an edge of absorption, by 0.7 eV on average, and was usually too wide.", "The remaining notes are on the crystal's structure and ground state.", "In our tests on oxides of divalent Mn or Ni, the gap in r²SCAN with a U was mostly too narrow, by up to 1.8 eV.", "r²SCAN+U can choose the wrong magnetic order, or give one to a crystal that really has none."], "values": {"refractive_index_at_long_wavelengths": 1.7, "electronic_permittivity": 2.89, "refractive_index_at_589_nm": 1.72, "refractive_index_at_589_nm_by_polarisation": {"nearly perpendicular to the ab plane": 1.7, "at 8° from a": 1.72, "along b": 1.73}, "birefringence_at_long_wavelengths": 0.032, "birefringence_at_589_nm": 0.033, "abbe_number": 68, "onset_of_direct_absorption_at_1_per_μm_eV": 5.84, "onset_above_band_gap_eV": 0.17, "onset_of_direct_absorption_at_10_per_μm_eV": 7.2, "direct_absorption_at_589_nm_per_μm": 0, "efficiency_of_an_ideal_solar_cell_0.5_μm_thick_by_direct_absorption_percent": 0.0}, "structure": {"cell": {"a": 6.955, "b": 8.29, "c": 9.008, "beta": 113.64}, "sites": [["Zn", "4e", 0.1956, 0.0559, 0.3187], ["Ni", "4e", 0.2709, 0.075, 0.8911], ["P", "4e", 0.0291, 0.726, 0.9676], ["P", "4e", 0.4403, 0.7297, 0.2589], ["O", "4e", 0.0225, 0.0905, 0.6573], ["O", "4e", 0.0552, 0.6106, 0.4], ["O", "4e", 0.1276, 0.2347, 0.4525], ["O", "4e", 0.2466, 0.6689, 0.1009], ["O", "4e", 0.3812, 0.2392, 0.2989], ["O", "4e", 0.3894, 0.613, 0.8164], ["O", "4e", 0.4786, 0.5921, 0.3802]], "relaxed_in": "r²SCAN+U (U = 2.4 eV on Ni)", "starting_structure": "a calculated one from the Materials Project"}, "ground_state": {"method": "r²SCAN+U", "program": "dft", "energy_above_hull_meV_per_atom": 0, "magnetic_order": "antiferromagnetic"}, "notes_on_the_results": {"notes": ["Every transition is moved up by 1.36 eV, which makes the least direct gap 5.68 eV, as in HSE06. That is also its band gap, to within 0.02 eV.", "The transition across r²SCAN+U's least direct gap is forbidden or nearly so: its Kane energy 2|p|²/m is under 0.01 eV. The first transition at that point whose mean Kane energy is 1 eV or more lies 2.20 eV higher.", "Some polarisation reaches 1 per μm at 5.76 eV, and at 5.86 eV all of them do, a spread of 0.10 eV. The first polarisation lies at 31° from a and the last at 40° from c, 75° apart.", "Up to 13 eV, the mean ε₂, smoothed by 0.1 eV, has a peak of 3.6 at 12.2 eV."]}, "run_times": {"this_property": ["HSE06 single point with band energies (88 atoms, 6 k-points, bands at 2 k-points, spin-polarised): 99 s on 32 vCPUs (AMD EPYC).", "r²SCAN+U single point with independent-particle optics (88 atoms, 48 k-points, 590 bands, k·p interpolation between the k-points, spin-polarised): 6.0 min on 16 vCPUs (AMD EPYC).", "r²SCAN+U single point with independent-particle optics (88 atoms, 48 k-points, 1 k-point for the optics, 176 empty bands, spin-polarised): 4.5 min on 16 vCPUs (AMD EPYC).", "Together these used 3.7 vCPU-hours."]}}